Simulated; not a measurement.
{"formula": "ScMn3C2", "space_group": "Amm2", "property": "orbital make-up of the electronic states", "method": {"name": "r²SCAN, with Löwdin's projections of the states", "program": "our DFT code", "known_error": "In our tests on 61 crystals, our DFT code and VASP agreed within 0.05 eV on a centre and 1 point on a share nine times in ten, but another choice of orbitals often changes a share by 10 to 60% of itself, and typically moves a centre by 0.1 eV, or by 0.3 for an early metal's d and 0.7 for a metal's p."}, "notes": ["Our DFT code projects the states on free atoms' orbitals, made orthogonal by Löwdin's method, and our own script averages over energy, so counts and shares are approximate.", "A shell's centre is the mean energy of the middle 80% of its filled states, over all its element's atoms, and its marks are the means around their 10% and 90% points. Its count includes its share of the bonds, so a formally empty shell has one too.", "Energies are from the Fermi level, and states are counted down to −12 eV, or −17 for Sc 3d and C 2p. A shell may have gaps between its marks, so its centre is a mean and needn't be a level. Weight in a distant band can pull a mark far out, and the centre too.", "Densities of states are of both spins, and are converged to about 5%, except beside narrow peaks and in dips. Those at the Fermi level are averaged over about 0.1 eV, so beside a steep edge they take in its tail.", "The rest of the states lies in shells that aren't named, such as most elements' outer s, or in no orbital, as between the atoms. Most metals' empty p shells aren't projected on, so their neighbours' counts and shares take in part of that weight.", "The d shell of Sc is wide enough to take in part of the neighbours' states, so its weight in the filled states and at the Fermi level can be too high.", "The remaining notes are on the crystal's structure and ground state.", "r²SCAN can give a metal moments that are too large, or that the real one lacks, and can choose the wrong order."], "values": {"filled_shells": {"Sc 3d": {"electrons_per_atom": 1.9, "centre_eV": -2.48, "lower_mark_eV": -7.5, "upper_mark_eV": -0.4}, "Mn 3d": {"electrons_per_atom": 5.6, "centre_eV": -2.65, "lower_mark_eV": -5.3, "upper_mark_eV": -0.9}, "C 2p": {"electrons_per_atom": 3.5, "centre_eV": -4.64, "lower_mark_eV": -6.1, "upper_mark_eV": -2.5}}, "states_at_the_fermi_level_per_eV_per_atom": 0.53, "mean_states_per_eV_per_atom_in_ranges_from_the_fermi_level": {"−1.5 to 0 eV": 0.67, "−0.3 to 0 eV": 0.49, "0 to 0.3 eV": 0.58, "0 to 1.5 eV": 0.69}, "shares_at_the_fermi_level_percent": {"Mn 3d": 65, "Sc 3d": 18, "C 2p": 10, "the rest": 7}, "states_at_the_fermi_level_per_eV_per_atom_of_its_element": {"Sc 3d": 0.56, "Mn 3d": 0.68, "C 2p": 0.16}}, "structure": {"cell": {"a": 2.992, "b": 6.404, "c": 7.335}, "sites": [["Sc", "2a", 0, 0, 0], ["Mn", "2a", 0, 0, 0.4066], ["Mn", "4e", 0.5, 0.1964, 0.7127], ["C", "2a", 0, 0, 0.6821], ["C", "2b", 0.5, 0, 0.2337]], "relaxed_in": "r²SCAN", "starting_structure": "a calculated one from the Alexandria database"}, "ground_state": {"method": "r²SCAN", "program": "our DFT code", "energy_above_hull_meV_per_atom": 92, "magnetic_order": "ferromagnetic"}, "notes_on_the_results": {"notes": ["Within 1.5 eV of the Fermi level the density of states, per eV and atom and averaged over about 0.1 eV, is highest (1.18) at −1.20 eV. It stays above half of that from −2.78 to −0.93 eV, which reaches beyond those 1.5 eV. Within 1.5 eV of the Fermi level it is lowest (0.32) at −0.50 eV."]}, "run_times": {"this_property": ["Our DFT code, r²SCAN single point with density of states (6 atoms, 768 k-points, 4,312-point k-mesh for the density of states, spin-polarised): 51 s on 16 vCPUs (AMD EPYC)."]}}